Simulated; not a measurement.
{"formula": "CsK2Cu3P2", "space_group": "R-3m", "property": "spin–orbit splittings at the band edges", "method": {"name": "r²SCAN with spin–orbit coupling", "program": "dft", "known_error": "In our tests on 11 semiconductors with no atom heavier than tellurium, r²SCAN's split-off energies were typically 5% under the measured ones (in Carrier and Wei, arXiv:cond-mat/0403409), while its gaps are usually too narrow, and its spin splittings have had only one test against measurement (Sakano et al., arXiv:1205.3005)."}, "notes": ["The bands, and so the gap, were made self-consistent with spin–orbit coupling, with no atom moved.", "The crystal has an inversion, which with time reversal keeps every level twofold, so no band's spins are split.", "Coordinates of k are in the reciprocal axes of the conventional cell.", "The remaining notes are on the crystal's structure and ground state.", "The gap in r²SCAN+rVV10 is typically 20 to 30% too narrow, by our tests."], "values": {"r²SCAN_gap_without_the_coupling_eV": 1.27, "r²SCAN_gap_with_the_coupling_eV": 1.25, "valence_top_at": "zone-boundary point k = (0, 0, 1.5)", "conduction_bottom_at": "zone-boundary point k = (0, 0, 1.5)", "valence_spin_splitting_meV": 0, "valence_spin_splitting_coefficient_α_eV_Å": 0, "conduction_spin_splitting_meV": 0, "conduction_spin_splitting_coefficient_α_eV_Å": 0}, "structure": {"cell": {"a": 5.712, "c": 20.315}, "sites": [["Cs", "3a", 0, 0, 0], ["K", "6c", 0, 0, 0.4096], ["Cu", "9d", 0.5, 0, 0.5], ["P", "6c", 0, 0, 0.2407]], "relaxed_in": "r²SCAN+rVV10", "starting_structure": "a calculated one, made by putting other elements into a structure from the Materials Project or the Crystallography Open Database and relaxing it with the learned potential PET-OMat"}, "ground_state": {"method": "r²SCAN+rVV10", "program": "dft", "energy_above_hull_meV_per_atom": 0, "magnetic_order": "none"}, "notes_on_the_results": {"notes": ["Without the coupling, neither edge is a threefold level that lies clear of the other bands, so no split-off energy is given."]}, "run_times": {"this_property": ["r²SCAN single point, 2 runs (8 atoms): 6 s (4×4×4 k-mesh) and 7 s (245 k-points) on 4 vCPUs (Intel Xeon).", "r²SCAN single point with band energies, 2 runs (8 atoms, 4×4×4 k-mesh): 7 s (bands at 12 k-points) and 11 s (bands at 50 k-points) on 4 vCPUs (Intel Xeon).", "r²SCAN+SOC single point with band energies (8 atoms, 4×4×4 k-mesh, with a search for the band edges over many further k-points): 8 s on 16 vCPUs (Intel Xeon).", "Together these used 4.2 vCPU-minutes."]}}